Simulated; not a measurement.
{"formula": "SmPuN2Br", "space_group": "P2_1/m", "property": "effective masses", "method": {"name": "r²SCAN without spin–orbit coupling or phonons, as the bare bands' conductivity masses, averaged over each edge's carriers at 300 K", "program": "Our DFT code and BoltzTraP2 26.3.1"}, "notes": ["A carrier's mass is the harmonic mean over directions.", "The distance to the next band is the least at one k-point, among the states within 0.1 eV of the edge.", "Real 4f levels, which are left out, can lie within the gap, and then take the place of a band edge.", "Spin–orbit coupling splits a degenerate valence top, and can make the holes' density-of-states mass lighter.", "The moments are held in their order, which a real crystal may have lost at 300 K. Another order, even of nearly the same energy, can halve or double a heavy mass.", "Values are capped at 50 mₑ. A heavier mass is only rough, and the interpolation's noise can make it far too light.", "In reality an actinide's 5f bands are much changed by spin–orbit coupling and by correlation, which are left out, so the figures for any edge that is made of them are only a rough guide.", "The remaining notes are on the crystal's structure and ground state.", "Sm is calculated as trivalent, with its 4f electrons held in the core, so their moment and levels are left out. Its PAW file is pslibrary's, regenerated with an added f projector that was set by agreement with VASP.", "Sm's empty 4f level may really lie below the conduction band, and narrow the gap.", "A partly filled 5f shell has several states in r²SCAN, and a calculation can end in one that is up to 0.1 eV per atom above the lowest, with another gap and another ranking of the magnetic orders.", "r²SCAN puts the filled 5f levels of plutonium too high and the empty ones too low, so the real gap may be much wider than r²SCAN's, as it was by 1.5 to 2 eV in our tests of three dioxides.", "r²SCAN can choose the wrong magnetic order, or give one to a crystal that really has none."], "caution": "Some of these results are doubtful; see the notes after them.", "values": {"electron_mass_mₑ": 12, "electron_masses_by_direction_mₑ": {"along b": 6.8, "along c": 10, "normal to the bc plane": "over 50"}, "electron_density_of_states_mass_mₑ": 11, "effective_density_of_conduction_states_at_300_K_per_cm3": 9.3e+20, "distance_to_the_next_conduction_band_of_its_spin_eV": 0.01, "hole_mass_mₑ": 3.6, "hole_masses_by_direction_mₑ": {"along b": 1.9, "along c": 3.3, "normal to the bc plane": "over 50"}, "hole_density_of_states_mass_mₑ": 5.8, "effective_density_of_valence_states_at_300_K_per_cm3": 3.5e+20, "distance_to_the_next_valence_band_of_its_spin_eV": 0.0}, "structure": {"cell": {"a": 7.048, "b": 4.176, "c": 7.798, "beta": 108.68}, "sites": [["Sm", "2e", 0.153, 0.25, 0.4189], ["Pu", "2e", 0.1549, 0.25, 0.9241], ["N", "2e", 0.9514, 0.25, 0.0913], ["N", "2e", 0.9984, 0.25, 0.6407], ["Br", "2e", 0.5289, 0.25, 0.283]], "relaxed_in": "r²SCAN", "starting_structure": "a calculated one from the Alexandria database"}, "ground_state": {"method": "r²SCAN", "program": "our DFT code", "energy_above_hull_meV_per_atom": 1, "magnetic_order_without_4f_moments": "antiferromagnetic", "kind_of_order_is_decided_in_this_method": false}, "notes_on_the_results": {"notes": ["Electrons: 6.81 mₑ along b, 10.1 along c and over 21000 normal to the bc plane, with a harmonic mean of 12.2. Their density-of-states mass, with all bands and valleys, is 11.1 mₑ. At the edge's own wavevector, the next band of its spin lies 0.21 eV higher. Among the states within 0.1 eV of the edge, that vertical distance falls to about 0.01 eV.", "Holes: 1.91 mₑ along b, 3.27 along c and 750 normal to the bc plane, with a harmonic mean of 3.61. Their density-of-states mass, with all bands and valleys, is 5.76 mₑ. Two bands of one spin meet at the edge, to within 5 meV.", "The gap of these bands, 0.61 eV, is well under HSE06's, 1.67, so their edges may be other states than the real ones, or have other shapes.", "The magnetic cell is twice as large as the crystal's primitive cell. That folds the bands, so the next band can be the same one, brought from another wavevector.", "The remaining notes are on the crystal's structure and ground state.", "The ground state's moments on plutonium are the spins alone, without the orbital moments that spin–orbit coupling brings. The real moments on plutonium, and their order, may be quite different, or they may vanish.", "The magnetic order is undecided, since the lowest states are too close to rank with confidence.", "A further run in VASP shows that spin–orbit coupling may open, close or invert a gap in the ground state."], "on_the_method": {"known_error": "We have no test on magnets or on bands as narrow as its electrons' and holes', whose masses depend strongly on the functional, and whose real carriers often hop as small polarons."}}, "run_times": {"this_property": ["Our DFT code, r²SCAN single point with band energies, 6 runs (20 atoms, 100 k-points, spin-polarised): from 34 s (bands at 2 k-points) to 3.0 min (bands at 268 k-points) on 16 vCPUs, summing to 9.5 min.", "BoltzTraP2, band interpolation and Boltzmann transport (20 atoms, 14 bands, 524 irreducible k-points): 9 s on 4 vCPUs (AMD EPYC).", "Together these used 2.6 vCPU-hours."]}}